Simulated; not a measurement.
{"formula": "Sc5HfN6", "space_group": "C2/m", "property": "electric field gradients and quadrupole couplings", "method": {"name": "r²SCAN", "program": "dft", "known_error": "In our tests on 74 crystals, 83 quadrupole couplings of various elements lay typically 10% from the measured ones, and within 25% four times in five, though small ones can be far off."}, "notes": ["The gradients are for atoms at rest. Vzz is the tensor's principal value of largest size. A coupling is the size of eQVzz/h, for the isotope's tabulated quadrupole moment Q (Stone, IAEA, INDC(NDS)-0833, 2021). A site's number counts its element's sites in the structure's order.", "Spin–orbit coupling is left out, which can move the gradients at and beside Hf. In our tests it moved some heavy elements' by next to nothing, and Bi's in Bi₂Se₃ by over half."], "caution": "Some of these results are doubtful; see the notes after them.", "values": {"sites": {"Sc1": {"Vzz_1e21_V_per_m2": 0.94, "asymmetry": 0.14, "Vzz_axis": "towards a neighbouring N", "isotope": "45Sc", "quadrupole_coupling_size_MHz": 4.98, "highest_NQR_line_MHz": 1.07}, "Sc2": {"Vzz_1e21_V_per_m2": -0.45, "asymmetry": 0.02, "Vzz_axis": "towards a neighbouring N", "isotope": "45Sc", "quadrupole_coupling_size_MHz": 2.41, "highest_NQR_line_MHz": 0.516}, "Sc3": {"Vzz_1e21_V_per_m2": 0.08, "asymmetry": 0.41, "Vzz_axis": "along c", "isotope": "45Sc", "quadrupole_coupling_size_MHz": 0.452, "highest_NQR_line_MHz": 0.095}, "Hf": {"Vzz_1e21_V_per_m2": -0.49, "asymmetry": 0.22, "isotope": "177Hf", "quadrupole_coupling_size_MHz": 40.0, "highest_NQR_line_MHz": 8.52}, "N1": {"Vzz_1e21_V_per_m2": 0.15, "asymmetry": 0.58, "isotope": "14N", "quadrupole_coupling_size_MHz": 0.073, "highest_NQR_line_MHz": 0.066}, "N2": {"Vzz_1e21_V_per_m2": -0.15, "asymmetry": 0.39, "isotope": "14N", "quadrupole_coupling_size_MHz": 0.076, "highest_NQR_line_MHz": 0.065}}}, "structure": {"cell": {"a": 5.51, "b": 9.543, "c": 5.509, "beta": 109.48}, "sites": [["Sc", "2a", 0, 0, 0], ["Sc", "4g", 0, 0.3322, 0], ["Sc", "4h", 0, 0.1663, 0.5], ["Hf", "2d", 0, 0.5, 0.5], ["N", "4i", 0.2535, 0, 0.7471], ["N", "8j", 0.247, 0.3354, 0.7477]], "relaxed_in": "r²SCAN", "starting_structure": "a calculated one from the Alexandria database"}, "ground_state": {"method": "r²SCAN", "program": "dft", "energy_above_hull_meV_per_atom": 0, "magnetic_order": "none"}, "notes_on_the_results": {"notes": ["At Hf, N1 and N2, a coarser mesh of k-points may change the gradient by up to a quarter, or by 0.04 × 10²¹ V/m² where it is small."]}, "run_times": {"this_property": ["r²SCAN single point with electric field gradients, 2 runs (12 atoms): 8 s (9×9×9 k-mesh) and 19 s (1,584 k-points) on 16 vCPUs (AMD EPYC)."]}}